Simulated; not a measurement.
{"film": "amorphous In₂O₃ (in cells of 150 atoms)", "defect": "one added H", "series": "Added H atoms in amorphous In₂O₃ (in cells of 150 atoms), from site to site", "method": "Plane-wave PAW DFT in our DFT code, at the one k-point (¼, ¼, ¼) and at the film's own fixed lattice. r²SCAN found the structures, with the middle of a smooth cutoff at 330 eV in the searches and then at 540 eV. HSE06, DD-PBE0 and HISS are single points at those structures, at 510 eV. DD-PBE0 has 1/ε∞ = 0.238 of exact exchange, by the film's calculated ε∞, and HISS is a double range-separated hybrid. An even number of electrons was relaxed without spin, and then tested for a lower magnetic state in r²SCAN, but in the hybrids only at saddles with a narrow gap. \"HSE06, relaxed\" is no single point, but has each structure converged again in HSE06. At each charge DFT relaxed starting structures about the site, and for a full shell that stayed there a learned potential proposed more. The lowest form at the site was taken, which needn't be the lowest in the cell. Where hops were searched, it then settled, step by step, into any lower minimum that it reaches with its electrons kept, either over less than 0.2 eV or, if that minimum is no hop away, by a way no higher than its lowest hop. Values are for the settled form unless they say otherwise. H was searched throughout one sphere, of radius 3.5 Å about an O, so its forms lie at different places. At +1 it's a hydroxyl. At −1 it was searched as H⁻ on metal, and separately as a hydroxyl beside two electrons that metals trap within 4.2 Å of the H, and a level takes the lower of those in each method unless it says otherwise. That second search mostly began by drawing two metals together as the O between them made way, or by making room for a lone pair on any Sn, Sb or Ge. It had no learned potential, hops or settling, so how fast its form arises is unknown, and charge 0 wasn't started from it. A hop moves an O or H by over 1.5 Å to another site, or changes what an H is bonded to. It keeps any trapped electrons at every minimum and saddle on its way, and in r²SCAN has a barrier back of at least 0.15 eV. Its barrier is r²SCAN's highest saddle over the start, with no zero-point energy or correction for images. Where it has several, those within 0.1 eV of that one were tested too, and some lower ones, as where its prefactor is large. Its rate adds the waiting time over any of them that lengthens the wait by a quarter or more in some method. An untested one may still be the slowest. A rate is along that one way, and counts no time in any minimum but the start. A hop's end may fall further. A single hop may be undone, so these aren't the activation energies of diffusion. Climbing-image nudged elastic bands (NEBs) ran towards the likeliest neighbouring minima. A saddle was sought at each hump, and any that converged was relaxed down both sides, until saddles, or NEBs with no hump, joined the two ends, or a few rounds had run. The lowest hops found are given, with each sort of end in turn. Rates are from harmonic transition-state theory with quantum modes and no thermal expansion, times Skodje and Truhlar's tunnelling factor for a parabolic barrier. A prefactor is one saddle's rate divided by exp(−barrier/kT), so it includes the zero-point energy, which the barrier leaves out. Every method's rate has r²SCAN's prefactor, in which any other mode within 15 cm⁻¹ of zero counts as 15. The modes are the whole cell's, at the lower cutoff. Structures and charges are r²SCAN's. A metal counts as bonded to O and to H within 2.65 and 2.45 Å for In. A bond to O is broken or made if it passes that by 0.15 Å on both sides. Coordinates are in Å from the O, the vacant site, the H or the middle of two H.", "film's_making": "The film is modelled by 6 cubic and periodic cells of 150 atoms, with no surface and no hydrogen of their own. They're fully oxidised (In at +3), so no cation dopes them, and they have no carriers. A learned potential cooled each from a melt, at 30 K/ps from 1,900 to 700 K, at no pressure. 6 more of this film's cells were dropped for beginning to crystallise. r²SCAN relaxed the cells to zero pressure, though a cube keeps a shear stress, mostly of 1 to 2 GPa, and aged them: it put a vacancy (neutral, and +2) or a proton at each O, or a hydride beside each metal atom, relaxed, undid that and relaxed again, and kept forms that were over 0.04 eV lower with no O–O or metal–metal bond. A wider search can still find lower ones. A sputtered or ALD film isn't made so, and its structure may differ.", "known_errors": "A random sample of defects was repeated, across some tens of amorphous oxides of In or Sn with various other cations. At the same structures, 55 r²SCAN barriers differed in VASP by 0.04 eV (root mean square; 5% of their mean). Against the RPA at the same structures, 227 barriers differed by 14% of their mean in r²SCAN, 8% in HSE06, 7% in DD-PBE0 and 18% in HISS (root mean squares). On average r²SCAN's were 7% lower, and HISS's 7% higher. The following tests are of the same methods in amorphous In–Ga–Zn oxides, and not in this film. At 34 sites r²SCAN's search was repeated with twice the effort and another seed. Of their 50 lowest barriers, 37 stayed within 0.05 eV. The rest moved by a median of 24%, and three several-fold, mostly as the defect began in another form. At the full cutoff and with opposite finite differences, 12 hops' r²SCAN prefactors moved by 0.08 of a decade (root mean square; 20%), but the harmonic approximation itself wasn't tested. Converged again in cells eight times as large, in r²SCAN at the lower cutoff, 61 barriers moved by 0.10 eV (root mean square; 12% of their mean), and most where the defect rearranges the film widely. Nine more had saddles whose filled level lay over r²SCAN's conduction edge or within 0.3 eV of it, and at least four of those ionised. Even with their electrons kept at the defect, the nine fell by 25% on average (17% in HSE06 at those structures), and two by over 75%. ", "lab_check": "Nothing that this method gives for defects in this film has been checked against measurements. Against six measured amorphous oxides with Sn or Mg, HSE06's gaps were on average 31% too narrow, and HISS's and DD-PBE0's 12 and 15% off (root mean squares). What follows is of the same method in oxides of In, Ga and Zn alone. We found no measurement of single hops in a film, or of H⁻'s, so only H⁺'s long-range diffusion was tested. For H⁺ in crystalline In₂O₃, HSE06's diffusivity at 450 °C was 6 times the measured one, within our bar of 30 times, but its activation energy was 44% (0.21 eV) too high, which misses our bar of 25%. In amorphous InGaZnO₄, HSE06's diffusivity (a geometric mean of eight cells) was off from four measured ones by a factor of 12 (from the logarithms' root mean square), within the bar of 30, being about 12 times too low at 100 °C and 19 times too high at 400. Its activation energy was 54% (0.44 eV) over the slope through those four, which misses the bar of 25%, and the other methods' were 46 to 68% over. The search was widened after the first comparison, in which HSE06 had a factor of 14 and 61%. The four are from one study, by way of a later paper's figure, of films rich in H whose ratio we took to be 1:1:1, and don't lie on one line: deuterium's slope up to 200 °C is 0.89 eV, and H's from 300 °C is 1.29. In crystalline ZnO, where we set no bar as measured slopes disagree, HSE06's diffusivity at 300 °C was about 85 times two measured ones, which traps may lower. Models of films' anneals and transistors' drift that were built on like calculations have missed their tests against measurements.", "cell": {"atoms": "In60 O90", "side_Å": 12.49, "film's_density_g/cm³": 7.01}, "site": "cell 5, site 60, an O that was chosen at random, apart from its cell's others", "charges": [{"charge": "+1", "start": {"hydrogen_is": "a hydroxyl", "hydrogen": [{"nearest_O_Å": 1.019, "next_O_Å": 1.51, "between_those_O_Å": 2.5, "nearest_O's_metals": "In at 2.14 Å (6 O), In at 2.18 Å (5 O), In at 2.53 Å (6 O)", "Bader_charge_e": 0.6}]}, "search": "29 relaxations at neighbouring places, 31 NEBs and 37 saddles, after pooling with another search in this cell", "hops": [{"hop": "the proton moves to another O", "saddles_on_the_way": 2, "H_moves_Å": [2.09], "film's_change": {"furthest_move": "O by 0.32 Å"}, "saddle": {"its_unstable_mode_moves_most": "H", "hydrogen": [{"nearest_O_Å": 1.135, "next_O_Å": 1.41, "between_those_O_Å": 2.54, "nearest_O's_metals": "In at 2.14 Å (6 O), In at 2.21 Å (6 O), In at 2.31 Å (5 O)", "Bader_charge_e": 0.59}], "atoms_within_3.5_Å_of_the_moving_H_xyz": "H 0.00 0.00 0.00; O -0.20 -1.08 -0.30; O 0.20 1.31 0.48; In 0.84 -1.37 1.63; O 2.29 -0.33 0.12; In -1.88 -0.37 -1.44; O -0.28 1.18 -2.07; In 1.70 0.81 -1.62; O -1.04 -0.54 2.28; In -0.97 1.60 2.25; In 2.34 1.57 1.35; In -0.93 2.91 -0.80; O -2.76 1.57 -0.99; In 0.16 -3.10 -1.34", "imaginary_wavenumber_cm⁻¹": 648}, "end": {"hydrogen_is": "a hydroxyl", "hydrogen": [{"nearest_O_Å": 0.968, "next_O_Å": 2.11, "between_those_O_Å": 2.59, "nearest_O's_metals": "In at 2.17 Å (6 O), In at 2.32 Å (7 O), In at 2.35 Å (7 O)", "Bader_charge_e": 0.56}]}, "end_over_the_start_eV": {"r²SCAN": -0.36, "HSE06": -0.35, "DD-PBE0": -0.36, "HISS": -0.39, "HSE06, relaxed": -0.35}, "barrier_eV": {"r²SCAN": 0.48, "HSE06": 0.56, "DD-PBE0": 0.56, "HISS": 0.64, "HSE06, relaxed": 0.57}, "barrier's_range_across_methods": {"eV": 0.16, "percent_of_their_mean": 29}, "zero-point_change_eV": -0.12, "rates": {"100 °C": {"prefactor_THz": 210.0, "log10_of_the_rate_per_second": {"r²SCAN": 7.8, "HSE06": 6.7, "DD-PBE0": 6.8, "HISS": 5.6, "HSE06, relaxed": 6.6}, "range_in_decades": 2.2, "H's_rate_over_D's": 2.9}, "250 °C": {"prefactor_THz": 82.0, "log10_of_the_rate_per_second": {"r²SCAN": 9.3, "HSE06": 8.5, "DD-PBE0": 8.6, "HISS": 7.7, "HSE06, relaxed": 8.4}, "range_in_decades": 1.6, "H's_rate_over_D's": 2.1}, "400 °C": {"prefactor_THz": 51.0, "log10_of_the_rate_per_second": {"r²SCAN": 10.1, "HSE06": 9.5, "DD-PBE0": 9.6, "HISS": 8.9, "HSE06, relaxed": 9.4}, "range_in_decades": 1.2, "H's_rate_over_D's": 1.8}}}, {"hop": "the proton moves to another O", "saddles_on_the_way": 2, "at_the_highest": "H turns on its O", "H_moves_Å": [3.11], "film's_change": {"furthest_move": "In by 0.69 Å", "move_over_0.5_Å": "1 In and 1 O", "bonds_broken": "2 In–O", "bonds_made": "2 In–O"}, "saddle": {"its_unstable_mode_moves_most": "H", "hydrogen": [{"nearest_O_Å": 0.956, "next_O_Å": 2.01, "between_those_O_Å": 2.74, "nearest_O's_metals": "In at 2.10 Å (6 O), In at 2.14 Å (5 O), In at 2.63 Å (7 O)", "Bader_charge_e": 0.53}], "atoms_within_3.5_Å_of_the_moving_H_xyz": "H 0.00 0.00 0.00; O 0.64 0.02 -0.71; O 0.23 -0.04 2.00; In -1.34 -1.32 1.10; In 0.42 2.13 0.84; O -1.54 1.88 0.01; O -1.99 -1.16 -0.86; In -0.19 1.22 -2.26; In 1.72 -1.79 -0.75; O 0.37 -2.71 0.81; O 1.03 2.53 -1.20; O 2.75 -1.32 1.11; O 2.69 1.92 1.05; In 1.36 -1.93 2.58", "imaginary_wavenumber_cm⁻¹": 520}, "end": {"hydrogen_is": "a hydroxyl", "hydrogen": [{"nearest_O_Å": 0.978, "next_O_Å": 1.83, "between_those_O_Å": 2.51, "nearest_O's_metals": "In at 2.14 Å (5 O), In at 2.20 Å (6 O), In at 2.33 Å (6 O)", "Bader_charge_e": 0.59}]}, "end_over_the_start_eV": {"r²SCAN": 0.08, "HSE06": 0.11, "DD-PBE0": 0.11, "HISS": 0.14, "HSE06, relaxed": 0.11}, "barrier_eV": {"r²SCAN": 0.66, "HSE06": 0.7, "DD-PBE0": 0.7, "HISS": 0.73, "HSE06, relaxed": 0.7}, "barrier's_range_across_methods": {"eV": 0.07, "percent_of_their_mean": 10}, "zero-point_change_eV": -0.02, "rates": {"100 °C": {"prefactor_THz": 13.0, "log10_of_the_rate_per_second": {"r²SCAN": 4.2, "HSE06": 3.7, "DD-PBE0": 3.7, "HISS": 3.2, "HSE06, relaxed": 3.7}, "range_in_decades": 0.9, "H's_rate_over_D's": 1.2}, "250 °C": {"prefactor_THz": 15.0, "log10_of_the_rate_per_second": {"r²SCAN": 6.8, "HSE06": 6.4, "DD-PBE0": 6.5, "HISS": 6.1, "HSE06, relaxed": 6.4}, "range_in_decades": 0.7, "H's_rate_over_D's": 1.2}, "400 °C": {"prefactor_THz": 17.0, "log10_of_the_rate_per_second": {"r²SCAN": 8.2, "HSE06": 8.0, "DD-PBE0": 8.0, "HISS": 7.7, "HSE06, relaxed": 8.0}, "range_in_decades": 0.5, "H's_rate_over_D's": 1.2}}}, {"hop": "the proton moves to another O", "saddles_on_the_way": 2, "at_the_highest": "H turns on its O", "H_moves_Å": [2.75], "film's_change": {"furthest_move": "O by 0.35 Å"}, "saddle": {"its_unstable_mode_moves_most": "H", "hydrogen": [{"nearest_O_Å": 0.977, "next_O_Å": 1.96, "between_those_O_Å": 2.75, "nearest_O's_metals": "In at 2.16 Å (6 O), In at 2.23 Å (5 O), In at 2.48 Å (6 O)", "Bader_charge_e": 0.59}], "atoms_within_3.5_Å_of_the_moving_H_xyz": "H 0.00 0.00 0.00; O 0.14 -0.68 -0.68; O -0.53 0.03 1.88; In 1.39 -0.85 1.45; O 0.72 2.16 0.22; In -1.51 0.17 -1.78; O 2.63 0.16 -0.04; O 0.07 1.70 -2.34; In 1.97 1.27 -1.73; In -0.51 2.19 1.96; O -2.86 -0.99 -0.60; In 0.52 -2.65 -1.66; In -2.83 -0.42 1.56; O -2.37 2.11 -1.28", "imaginary_wavenumber_cm⁻¹": 614}, "end": {"hydrogen_is": "a hydroxyl", "hydrogen": [{"nearest_O_Å": 0.971, "next_O_Å": 2.26, "between_those_O_Å": 2.83, "nearest_O's_metals": "In at 2.19 Å (5 O), In at 2.20 Å (6 O), In at 2.27 Å (6 O)", "Bader_charge_e": 0.57}]}, "end_over_the_start_eV": {"r²SCAN": 0.1, "HSE06": 0.11, "DD-PBE0": 0.11, "HISS": 0.09, "HSE06, relaxed": 0.1}, "barrier_eV": {"r²SCAN": 0.71, "HSE06": 0.73, "DD-PBE0": 0.73, "HISS": 0.73, "HSE06, relaxed": 0.73}, "barrier's_range_across_methods": {"eV": 0.02, "percent_of_their_mean": 3}, "zero-point_change_eV": -0.03, "rates": {"100 °C": {"prefactor_THz": 52.0, "log10_of_the_rate_per_second": {"r²SCAN": 4.1, "HSE06": 3.8, "DD-PBE0": 3.9, "HISS": 3.9, "HSE06, relaxed": 3.8}, "range_in_decades": 0.3, "H's_rate_over_D's": 1.4}, "250 °C": {"prefactor_THz": 50.0, "log10_of_the_rate_per_second": {"r²SCAN": 6.9, "HSE06": 6.7, "DD-PBE0": 6.7, "HISS": 6.7, "HSE06, relaxed": 6.6}, "range_in_decades": 0.2, "H's_rate_over_D's": 1.3}, "400 °C": {"prefactor_THz": 52.0, "log10_of_the_rate_per_second": {"r²SCAN": 8.4, "HSE06": 8.2, "DD-PBE0": 8.3, "HISS": 8.3, "HSE06, relaxed": 8.2}, "range_in_decades": 0.2, "H's_rate_over_D's": 1.3}}}, {"hop": "the proton moves to another O", "saddles_on_the_way": 2, "H_moves_Å": [1.32], "film's_change": {"furthest_move": "O by 1.27 Å", "move_over_0.5_Å": "1 O", "bonds_broken": "2 In–O", "bonds_made": "1 In–O"}, "saddle": {"its_unstable_mode_moves_most": "H", "hydrogen": [{"nearest_O_Å": 1.151, "next_O_Å": 1.29, "between_those_O_Å": 2.39, "nearest_O's_metals": "In at 2.08 Å (5 O), In at 2.11 Å (6 O), In at 2.35 Å (6 O)", "Bader_charge_e": 0.59}], "atoms_within_3.5_Å_of_the_moving_H_xyz": "H 0.00 0.00 0.00; O -0.36 -0.78 0.76; O -0.13 0.82 -1.00; In -2.07 0.34 -0.40; In 1.63 1.67 -0.60; O 2.11 0.50 1.15; In -0.01 -2.46 -0.40; In 0.70 -0.54 2.56; O -1.59 -1.63 -1.58; O 0.12 2.54 1.38; O 2.13 -2.13 -0.69; O 2.72 0.46 -1.97; O -1.16 0.33 3.24", "imaginary_wavenumber_cm⁻¹": 655}, "end": {"hydrogen_is": "a hydroxyl", "hydrogen": [{"nearest_O_Å": 0.994, "next_O_Å": 1.68, "between_those_O_Å": 2.55, "nearest_O's_metals": "In at 2.04 Å (5 O), In at 2.17 Å (6 O)", "Bader_charge_e": 0.58}]}, "end_over_the_start_eV": {"r²SCAN": 0.6, "HSE06": 0.61, "DD-PBE0": 0.61, "HISS": 0.64, "HSE06, relaxed": 0.62}, "barrier_eV": {"r²SCAN": 0.82, "HSE06": 0.83, "DD-PBE0": 0.83, "HISS": 0.87, "HSE06, relaxed": 0.84}, "barrier's_range_across_methods": {"eV": 0.06, "percent_of_their_mean": 7}, "zero-point_change_eV": -0.11, "rates": {"100 °C": {"prefactor_THz": 530.0, "log10_of_the_rate_per_second": {"r²SCAN": 3.7, "HSE06": 3.5, "DD-PBE0": 3.5, "HISS": 2.9, "HSE06, relaxed": 3.4}, "range_in_decades": 0.8, "H's_rate_over_D's": 2.9}, "250 °C": {"prefactor_THz": 230.0, "log10_of_the_rate_per_second": {"r²SCAN": 6.5, "HSE06": 6.4, "DD-PBE0": 6.4, "HISS": 5.9, "HSE06, relaxed": 6.3}, "range_in_decades": 0.6, "H's_rate_over_D's": 2.1}, "400 °C": {"prefactor_THz": 160.0, "log10_of_the_rate_per_second": {"r²SCAN": 8.1, "HSE06": 8.0, "DD-PBE0": 8.0, "HISS": 7.6, "HSE06, relaxed": 7.9}, "range_in_decades": 0.4, "H's_rate_over_D's": 1.8}}}], "notes": ["It also shifts to and from a neighbouring place, over less than 0.2 eV and with too low a barrier back to count as a hop."]}, {"charge": "−1", "start": {"hydrogen_is": "H on metal", "hydrogen": [{"nearest_O_Å": 2.29, "its_metals": "In at 1.78 Å (5 O), In at 1.99 Å (5 O)", "Bader_charge_e": -0.41}]}, "search": "22 relaxations at neighbouring places, 12 NEBs and 17 saddles", "ionising": "It can give electrons to the conduction band, as it becomes a hydroxyl. In r²SCAN the lowest such way found has its top 0.49 eV over the start. That is only an upper bound, and has no rate, since the band lies well over its true edge at this k-point.", "hops": "None with a converged saddle and its electrons trapped all the way was found within about 2.5 eV, which doesn't show that there is none."}], "note_on_the_runs": "A run of rough relaxations has up to four, with the time of all and the steps of the longest.", "run_times": ["rough r²SCAN relaxations of a search, in our DFT code, 15 runs (151 atoms): 134 to 1,593 s each on 4 vCPUs (AMD EPYC, Intel Xeon).", "rough r²SCAN bands, with their saddles and descents, in our DFT code, 43 runs (151 atoms): 343 to 4,576 s each on 4 vCPUs (AMD EPYC, Intel Xeon).", "r²SCAN saddle search and single point, in our DFT code, 6 runs (151 atoms): 163 to 386 s each on 8 vCPUs (AMD EPYC, Intel Xeon).", "a rough r²SCAN saddle and its descents, in our DFT code (151 atoms): 219 s on 4 vCPUs (AMD EPYC).", "single points in HSE06, DD-PBE0, HISS, with the search for lower states, in our DFT code, 3 runs (151 atoms): 38 to 45 s each on one H100.", "HSE06 saddle search and single point, in our DFT code, 2 runs (151 atoms): 33 to 34 s each on one H100.", "r²SCAN relaxation and single point, in our DFT code, 4 runs (151 atoms): 140 to 190 s each on 8 vCPUs (AMD EPYC).", "single points in HSE06, DD-PBE0, HISS, with the search for lower states, in our DFT code, 5 runs (151 atoms): 542 to 844 s each on 16 vCPUs (AMD EPYC, Intel Xeon).", "HSE06 relaxation and single point, in our DFT code, 3 runs (151 atoms): 452 to 755 s each on 16 vCPUs (AMD EPYC, Intel Xeon).", "the whole cell's rough r²SCAN force constants, by finite differences, in our DFT code, 5 runs (151 atoms): 134 to 184 s each on one H100.", "HSE06 saddle search and single point, in our DFT code, 2 runs (151 atoms): 605 to 710 s each on 16 vCPUs (AMD EPYC).", "HSE06 relaxation and single point, in our DFT code (151 atoms): 25 s on one H100."]}